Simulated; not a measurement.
{"formula": "PdPt", "space_group": "R-3m", "property": "electric field gradients and quadrupole couplings", "method": {"name": "r²SCAN", "program": "dft", "known_error": "In our tests on 74 crystals, 83 quadrupole couplings of various elements lay typically 10% from the measured ones, and within 25% four times in five, though small ones can be far off."}, "notes": ["Spin–orbit coupling is left out, which can move the gradients at and beside Pt. In our tests it moved some heavy elements' by next to nothing, and Bi's in Bi₂Se₃ by over half."], "caution": "Some of these results are doubtful; see the notes after them.", "structure": {"cell": {"a": 2.763, "c": 13.669}, "sites": [["Pd", "3a", 0, 0, 0], ["Pt", "3b", 0, 0, 0.5]], "relaxed_in": "r²SCAN", "starting_structure": "a calculated one from the Materials Project"}, "values": {"sites": null}, "ground_state": {"method": "r²SCAN", "program": "dft", "energy_above_hull_meV_per_atom": 0, "magnetic_order": "none"}, "notes_on_the_results": {"notes": ["The gradients are for atoms at rest. Vzz is the tensor's principal value of largest size, in 10²¹ V/m², and η its asymmetry. None is given as a value, since a gradient at Pt didn't settle.", "The gradient at Pt didn't settle, since its Vzz of about +0.06 changes by 0.21 on a coarser mesh of k-points.", "Vzz at other sites: Pd +0.61.", "At another element's site that isn't called unsure, a coarser mesh of k-points may change the gradient by up to a quarter, or by 0.04 × 10²¹ V/m² where it is small."]}, "run_times": {"this_property": ["r²SCAN single point with electric field gradients (2 atoms, 32,000 k-points, 800 eV cutoff): 18 s on 16 vCPUs (AMD EPYC).", "r²SCAN single point with electric field gradients (2 atoms, 13,500 k-points, 800 eV cutoff): 36 s on 4 vCPUs (AMD EPYC).", "Together these used 7.2 vCPU-minutes."]}}